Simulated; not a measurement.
{"molecule": "MoF5(NHtBu)", "what": "How (tert-butylamido)pentafluoromolybdenum ionises, takes up an electron and breaks into ions, in the gas", "formula": "C4H10F5MoN", "ligands": {"NHtBu": "tert-butylamido"}, "about": "Each species is calculated as one molecule in vacuum, in its lowest form found. Molecules are chosen to fill series, and some have never been made.", "series": ["The ions of MoF5X, in the gas", "Ions by the loss of F from MoF5X, in the gas", "Ions by the loss of X from MoF5X, in the gas"], "method": {"program": "PySCF 2.15.1, with density fitting. Our own code converges most of its orbitals, by direct minimisation, moves the atoms, and does some of its sums in a faster order.", "structures": "Relaxed in ωB97X-D3(BJ) and def2-TZVP (def2-SVP on C and H past 12 atoms), with core potentials beyond Kr, and with diffuse s and p functions for an anion. Differences of its forces gave the harmonic vibrations. Hirshfeld's charges and spins rest on spherical, spin-restricted Hartree–Fock atoms in their ground configurations, with fractional fillings.", "search": "A neutral's shapes, conformers and spins were searched with the learned potential OrbMol-v2, and then with DFT. Each ion was relaxed in its likely spins, first in def2-SVP, from the neutral's structure, from forms that the potential proposed and, with up to 8 atoms, from stretched and bent ones. It's the lowest form that any start reached, even if its bonds changed. Other isomers weren't searched for, and may lie lower.", "energies": "Differences of single points on those structures, with all electrons and scalar relativity (X2C), in x2c-TZVPPall with diffuse s, p and d functions (on H, x2c-TZVPall with a diffuse s). Each electronic state is the lowest found in ωB97X-D3(BJ), and the other methods start from it. Open shells are unrestricted, and so is a singlet where that was found to lower it. The main method is ωB97M-V, whose VV10 term is added after convergence, and B2GP-PLYP is a double hybrid. Each species has the spin that is lowest in ωB97M-V, unless all three other functionals put another lower. PBE0, and r²SCAN more so, tend to spread a hole or an extra electron too widely, which makes such ions too stable. An anion counts only if it holds its electron, in ωB97M-V and at its own structure, since the energy of one that doesn't depends on the basis.", "shared_terms": "Every method's value includes the same spin–orbit shift, from two-component X2C with Boettger's screening, in a split-valence basis, with 30% exact and 70% non-collinear Slater exchange, whose spin part is scaled where a transition metal's spin would otherwise change. In tests that scaling itself lowered a state by up to 0.14 eV (2% of an ionisation energy), and which states had it isn't recorded. The shift can also miss much of a degenerate level's lowering, which matters most in small radicals of heavy metals. Adiabatic values and thresholds are for 0 K, with the same unscaled zero-point energies. Vertical ones have none. An affinity is positive where the anion lies below the neutral.", "neutrals_whose_search_was_refined_in_PBE0-D3(BJ)_in_dft": ["MoF5(NHtBu)", "MoF5", "NHtBu"]}, "checks_against_measurements": ["On 24 measured vertical ionisation energies of transition metals' compounds (d⁰ and d¹⁰ halides and oxides, metallocenes and two carbonyls), ωB97M-V is off by a mean of 0.22 eV (2.3%), which passes the limit of 5% that was set beforehand, as do its trends. It had no case like this one, so this counts as unchecked.", "On 23 measured adiabatic ionisation energies of transition metals' compounds (small oxides, carbonyls, Cp compounds and three monofluorides), ωB97M-V is off by a mean of 0.22 eV (2.9%), which passes the limit of 5% that was set beforehand, as do its trends. It had no case like this one, so this counts as unchecked.", "On 36 measured adiabatic electron affinities of transition metals' compounds (mostly oxides and carbonyls, with only two halides), ωB97M-V is off by a mean of 0.20 eV (9.8%), which passes the limit of 12% that was set beforehand, as do its trends. It had no case like this one, so this counts as unchecked.", "On 14 measured vertical detachment energies (two thirds of them of metal halides' closed-shell anions), ωB97M-V is off by a mean of 0.13 eV (2.7%), but that is too few to judge. It gave no value for 1 more. Its mean signed error is -2.0%, and its largest is 0.22 eV. Its differences between related molecules are 17% off, and 5 of the 5 that are clearly not zero have the right sign. The other methods' mean errors are PBE0-D3(BJ) 11.1% on 14, r²SCAN-D4 15.0% on 14, B2GP-PLYP-D3(BJ) 5.4% on 14, CCSD(T) 1.2% on 14.", "On 16 measured thresholds of dissociative ionisation (of halomethanes, three hydrides and three carbonyls), ωB97M-V is off by a mean of 0.25 eV (2.1%), which passes the limit of 3% that was set beforehand, as do its trends. It had no case like this one, so this counts as unchecked.", "Vertical affinities and the other thresholds have no check of their own."], "check_of_the_search": "120 of these molecules, of up to 25 atoms, were drawn at random and calculated again from other starts, with twice the search. Of 63 main-group ones, 59 kept their ionisation energies and adiabatic affinity within 0.05 eV (about 0.5% of an ionisation energy), and in 1 a value changed by over 0.2 eV or only one search found the ion. Of 57 with a transition metal, 54 kept their ionisation energies and adiabatic affinity within 0.05 eV (about 0.5% of an ionisation energy), and in none a value changed by over 0.2 eV or only one search found the ion.", "check_in_a_second_code": "Psi4 1.11 repeated ωB97M-V's single points for 56 small molecules drawn at random, from its own first guess and with no search for the electronic state. Of 99 adiabatic ionisation energies and affinities, 88 agree within 0.02 eV (about 0.2% of an ionisation energy, or 1% of an affinity), and 9 differ by over 0.1 eV. In 8 of those Psi4's total energies are the higher, as they would be if it stopped in a higher state. The median difference is 0.3 meV. ", "doubts": ["Some of these results are doubtful; see the notes after them."], "ionisation": {"vertical_ionisation_energy": {"eV": {"ωB97M-V": 10.51, "PBE0-D3(BJ)": 10.33, "r²SCAN-D4": 10.09, "B2GP-PLYP-D3(BJ)": 10.62}, "agreement": "They agree on its sign, and span 0.53 eV (5% of ωB97M-V's).", "of_which_eV": {"spin–orbit": 0.0}}, "adiabatic_ionisation_energy": {"eV": {"ωB97M-V": 9.47, "PBE0-D3(BJ)": 9.36, "r²SCAN-D4": 9.22, "B2GP-PLYP-D3(BJ)": 9.62}, "agreement": "They agree on its sign, and span 0.40 eV (4% of ωB97M-V's).", "of_which_eV": {"zero-point": -0.03, "spin–orbit": 0.0}}, "the_ion's_relaxation_from_the_neutral's_structure_in_ωB97M-V_eV": -1.01, "the_orbital_that_is_emptied_in_ωB97M-V": {"percent_on": {"N 2p": 51, "C 2p": 16, "Mo 4d": 14, "F 2p": 14}, "rms_radius_Å": 1.8, "without_that_electron_it_is_a": "doublet"}}, "attachment": {"vertical_electron_affinity": {"eV": {"ωB97M-V": 2.99, "PBE0-D3(BJ)": 2.78, "r²SCAN-D4": 2.35, "B2GP-PLYP-D3(BJ)": 2.61}, "agreement": "They agree on its sign, and span 0.64 eV (21% of ωB97M-V's).", "of_which_eV": {"spin–orbit": 0.01}}, "adiabatic_electron_affinity": {"eV": {"ωB97M-V": 3.66, "PBE0-D3(BJ)": 3.42, "r²SCAN-D4": 3.09, "B2GP-PLYP-D3(BJ)": 3.31}, "agreement": "They agree on its sign, and span 0.57 eV (16% of ωB97M-V's).", "of_which_eV": {"zero-point": 0.07, "spin–orbit": 0.01}}, "anion's_vertical_detachment_energy": {"eV": {"ωB97M-V": 4.07, "PBE0-D3(BJ)": 3.81, "r²SCAN-D4": 3.33, "B2GP-PLYP-D3(BJ)": 3.58}, "agreement": "They agree on its sign, and span 0.74 eV (18% of ωB97M-V's).", "of_which_eV": {"spin–orbit": 0.01}}, "the_ion's_relaxation_from_the_neutral's_structure_in_ωB97M-V_eV": -0.61, "the_extra_electron's_orbital_in_the_relaxed_anion_in_ωB97M-V": {"percent_on": {"Mo 4d": 68, "F 2p": 24, "beyond the free atoms' filled and partly filled shells": 6}, "rms_radius_Å": 1.4, "without_that_electron_it_is_a": "singlet"}}, "breaking": {"a_threshold_is": "The least energy that an electron has to bring, for two parts at rest in their lowest forms. An ion can appear later than that, since no barrier or rate of breaking is calculated, and attachment happens only at the molecule's resonances, which aren't calculated either. A negative threshold means that the step gives out energy. To break a bond into neutrals or an ion pair, an electron usually has to excite the molecule first, which can take several eV more than the energy given. Only the breaks that are listed were calculated, and another, such as one within a ligand or the loss of H2 or HX, may need less.", "breaks": [{"parts": [{"species": "MoF4(NHtBu)", "name": "(tert-butylamido)tetrafluoromolybdenum", "spins": {"MoF4(NHtBu)": "doublet", "MoF4(NHtBu)⁺": "singlet", "MoF4(NHtBu)⁻": "triplet"}, "in_ωB97M-V_eV": {"adiabatic ionisation energy": 8.84, "adiabatic electron affinity": 2.54}}, {"species": "F", "name": "fluorine atom", "spins": {"F": "doublet", "F⁺": "triplet", "F⁻": "singlet"}, "in_ωB97M-V_eV": {"adiabatic ionisation energy": 17.43, "adiabatic electron affinity": 3.34}}], "thresholds": [{"bond dissociation energy at 0 K": "MoF5(NHtBu) → MoF4(NHtBu) + F", "eV": {"ωB97M-V": 3.07, "PBE0-D3(BJ)": 3.13, "r²SCAN-D4": 3.66, "B2GP-PLYP-D3(BJ)": 3.35}, "agreement": "They agree on its sign, and span 0.59 eV (19% of ωB97M-V's).", "of_which_eV": {"zero-point": -0.08, "spin–orbit": -0.01}}, {"dissociative ionisation": "e⁻ + MoF5(NHtBu) → MoF4(NHtBu)⁺ + F + 2 e⁻", "eV": {"ωB97M-V": 11.91, "PBE0-D3(BJ)": 11.76, "r²SCAN-D4": 11.96, "B2GP-PLYP-D3(BJ)": 11.89}, "agreement": "They agree on its sign, and span 0.20 eV (2% of ωB97M-V's).", "of_which_eV": {"zero-point": -0.09, "spin–orbit": 0.0}, "dissociation_energy_of_MoF5(NHtBu)⁺_into_these_in_ωB97M-V_eV": 2.44}, {"dissociative ionisation": "e⁻ + MoF5(NHtBu) → MoF4(NHtBu) + F⁺ + 2 e⁻", "eV": {"ωB97M-V": 20.5, "PBE0-D3(BJ)": 20.56, "r²SCAN-D4": 21.18, "B2GP-PLYP-D3(BJ)": 20.72}, "agreement": "They agree on its sign, and span 0.68 eV (3% of ωB97M-V's).", "of_which_eV": {"zero-point": -0.08, "spin–orbit": 0.0}, "dissociation_energy_of_MoF5(NHtBu)⁺_into_these_in_ωB97M-V_eV": 11.03}, {"dissociative attachment": "e⁻ + MoF5(NHtBu) → MoF4(NHtBu)⁻ + F", "eV": {"ωB97M-V": 0.53, "PBE0-D3(BJ)": 0.78, "r²SCAN-D4": 1.54, "B2GP-PLYP-D3(BJ)": 1.0}, "agreement": "They agree on its sign, and span 1.01 eV (191% of ωB97M-V's).", "of_which_eV": {"zero-point": -0.14, "spin–orbit": 0.0}, "dissociation_energy_of_MoF5(NHtBu)⁻_into_these_in_ωB97M-V_eV": 4.19}, {"dissociative attachment": "e⁻ + MoF5(NHtBu) → MoF4(NHtBu) + F⁻", "eV": {"ωB97M-V": -0.27, "PBE0-D3(BJ)": -0.09, "r²SCAN-D4": 0.37, "B2GP-PLYP-D3(BJ)": -0.01}, "agreement": "They disagree on its sign, and span 0.64 eV (237% of ωB97M-V's).", "of_which_eV": {"zero-point": -0.08, "spin–orbit": 0.0}, "dissociation_energy_of_MoF5(NHtBu)⁻_into_these_in_ωB97M-V_eV": 3.4}, {"ion pair": "e⁻ + MoF5(NHtBu) → MoF4(NHtBu)⁺ + F⁻ + e⁻", "eV": {"ωB97M-V": 8.57, "PBE0-D3(BJ)": 8.54, "r²SCAN-D4": 8.67, "B2GP-PLYP-D3(BJ)": 8.53}, "agreement": "They agree on its sign, and span 0.14 eV (2% of ωB97M-V's).", "of_which_eV": {"zero-point": -0.09, "spin–orbit": 0.0}}]}, {"parts": [{"species": "MoF5", "name": "molybdenum pentafluoride", "spins": {"MoF5": "doublet", "MoF5⁺": "singlet", "MoF5⁻": "triplet"}, "in_ωB97M-V_eV": {"adiabatic ionisation energy": 10.23, "adiabatic electron affinity": 3.35}}, {"species": "NHtBu", "name": "tert-butylaminyl radical", "spins": {"NHtBu": "doublet", "NHtBu⁺": "singlet", "NHtBu⁻": "singlet"}, "in_ωB97M-V_eV": {"adiabatic ionisation energy, to NHtBu⁺ (rearranged)": 4.91, "adiabatic electron affinity": 0.74}, "notes": ["NHtBu⁺ has 1 stretched or broken C–C bond (2.46 Å) and 1 new C–N contact at a bonding distance (1.47 Å).", "In the search's def2-SVP, the lowest form with the neutral's bonds is a triplet 4.4 eV higher, which may not be a minimum."]}], "thresholds": [{"bond dissociation energy at 0 K": "MoF5(NHtBu) → MoF5 + NHtBu", "eV": {"ωB97M-V": 1.99, "PBE0-D3(BJ)": 2.1, "r²SCAN-D4": 2.38, "B2GP-PLYP-D3(BJ)": 2.48}, "agreement": "They agree on its sign, and span 0.49 eV (25% of ωB97M-V's).", "of_which_eV": {"zero-point": -0.16, "spin–orbit": -0.01}}, {"dissociative ionisation": "e⁻ + MoF5(NHtBu) → MoF5⁺ + NHtBu + 2 e⁻", "eV": {"ωB97M-V": 12.22, "PBE0-D3(BJ)": 12.16, "r²SCAN-D4": 12.06, "B2GP-PLYP-D3(BJ)": 12.45}, "agreement": "They agree on its sign, and span 0.39 eV (3% of ωB97M-V's).", "of_which_eV": {"zero-point": -0.11, "spin–orbit": 0.0}, "dissociation_energy_of_MoF5(NHtBu)⁺_into_these_in_ωB97M-V_eV": 2.75}, {"dissociative ionisation": "e⁻ + MoF5(NHtBu) → MoF5 + NHtBu⁺ (rearranged) + 2 e⁻", "eV": {"ωB97M-V": 6.9, "PBE0-D3(BJ)": 7.04, "r²SCAN-D4": 7.42, "B2GP-PLYP-D3(BJ)": 7.4}, "agreement": "They agree on its sign, and span 0.52 eV (8% of ωB97M-V's).", "of_which_eV": {"zero-point": -0.05, "spin–orbit": -0.01}, "dissociation_energy_of_MoF5(NHtBu)⁺_into_these_in_ωB97M-V_eV": -2.56}, {"dissociative attachment": "e⁻ + MoF5(NHtBu) → MoF5⁻ + NHtBu", "eV": {"ωB97M-V": -1.36, "PBE0-D3(BJ)": -1.07, "r²SCAN-D4": -0.5, "B2GP-PLYP-D3(BJ)": -0.77}, "agreement": "They agree on its sign, and span 0.86 eV (63% of ωB97M-V's).", "of_which_eV": {"zero-point": -0.2, "spin–orbit": 0.0}, "dissociation_energy_of_MoF5(NHtBu)⁻_into_these_in_ωB97M-V_eV": 2.3}, {"dissociative attachment": "e⁻ + MoF5(NHtBu) → MoF5 + NHtBu⁻", "eV": {"ωB97M-V": 1.25, "PBE0-D3(BJ)": 1.49, "r²SCAN-D4": 1.75, "B2GP-PLYP-D3(BJ)": 1.75}, "agreement": "They agree on its sign, and span 0.50 eV (40% of ωB97M-V's).", "of_which_eV": {"zero-point": -0.22, "spin–orbit": -0.01}, "dissociation_energy_of_MoF5(NHtBu)⁻_into_these_in_ωB97M-V_eV": 4.92}, {"ion pair": "e⁻ + MoF5(NHtBu) → MoF5⁻ + NHtBu⁺ (rearranged) + e⁻", "eV": {"ωB97M-V": 3.55, "PBE0-D3(BJ)": 3.87, "r²SCAN-D4": 4.53, "B2GP-PLYP-D3(BJ)": 4.15}, "agreement": "They agree on its sign, and span 0.98 eV (28% of ωB97M-V's).", "of_which_eV": {"zero-point": -0.09, "spin–orbit": 0.0}}]}], "notes": ["In ωB97M-V the lowest dissociative ionisation here is e⁻ + MoF5(NHtBu) → MoF5 + NHtBu⁺ (rearranged) + 2 e⁻, at 6.90 eV. It's the lowest in the other methods too.", "Of the thresholds given, the lowest whose ion keeps its own bonds is e⁻ + MoF5(NHtBu) → MoF4(NHtBu)⁺ + F + 2 e⁻, at 11.91 eV.", "In ωB97M-V the form found of MoF5(NHtBu)⁺ lies 2.56 eV above MoF5 and NHtBu⁺ (rearranged), so it's at best metastable, and a loose complex of those would be lower.", "In ωB97M-V the lowest dissociative attachment here is e⁻ + MoF5(NHtBu) → MoF5⁻ + NHtBu, at -1.36 eV. It's the lowest in the other methods too."]}, "structures": [{"species": "MoF5(NHtBu)", "spin": "singlet", "in_ωB97X-D3(BJ)": {"parts": [{"part": "Mo", "count": 1, "Hirshfeld_charge_e": 1.04}, {"part": "F", "count": 1, "distances_Å": {"Mo–F": 1.847}, "Hirshfeld_charge_e": -0.22}, {"part": "F", "count": 3, "distances_Å": {"Mo–F": 1.849}, "Hirshfeld_charge_e": -0.24}, {"part": "F", "count": 1, "distances_Å": {"Mo–F": 1.829}, "Hirshfeld_charge_e": -0.18}, {"part": "NHtBu", "count": 1, "distances_Å": {"Mo–N": 1.897}, "Hirshfeld_charge_e": 0.08}], "angles_degrees": {"F–Mo–F": [85, 96, 107, 164, 168], "F–Mo–N": [79, 89, 96, 97, 164]}, "zero_point_energy_eV": 4.137, "atoms_Å": "Mo 0.000 0.000 0.000; F -0.757 -0.084 1.683; F 1.647 0.617 0.570; F 0.672 -1.682 0.403; F 0.589 0.420 -1.680; F -1.342 -0.929 -0.869; C -1.967 3.836 -0.154; C -1.082 2.808 -0.870; C 0.288 3.422 -1.178; C -1.783 2.310 -2.140; N -0.907 1.665 0.071; H -1.489 4.190 0.774; H -2.134 4.708 -0.803; H -2.951 3.405 0.095; H 0.791 3.733 -0.250; H 0.939 2.715 -1.707; H 0.154 4.311 -1.814; H -2.745 1.836 -1.892; H -1.167 1.582 -2.684; H -1.977 3.164 -2.807; H -1.405 1.821 0.942"}}, {"species": "MoF5(NHtBu)⁺", "spin": "doublet", "⟨S²⟩_in_ωB97M-V": 0.76, "starts_relaxed": {"by the learned potential": 25, "by DFT": 2}, "in_ωB97X-D3(BJ)": {"parts": [{"part": "Mo", "count": 1, "Hirshfeld_charge_e": 1.2, "Hirshfeld_spin": 0.01}, {"part": "F", "count": 4, "distances_Å": {"Mo–F": 1.803}, "Hirshfeld_charge_e": -0.14, "Hirshfeld_spin": 0.02}, {"part": "F", "count": 1, "distances_Å": {"Mo–F": 1.782}, "Hirshfeld_charge_e": -0.11, "Hirshfeld_spin": -0.01}, {"part": "NHtBu", "count": 1, "distances_Å": {"Mo–N": 2.157}, "Hirshfeld_charge_e": 0.45, "Hirshfeld_spin": 0.93}], "angles_degrees": {"F–Mo–F": [88, 89, 90, 96, 97, 165, 166], "F–Mo–N": [81, 82, 84, 85, 177]}, "zero_point_energy_eV": 4.11, "atoms_Å": "Mo 0.000 0.000 0.000; F 0.561 -1.252 1.170; F 0.500 1.260 1.184; F -1.722 -0.063 0.455; F -0.051 -1.265 -1.278; F -0.146 1.269 -1.262; C 3.266 -1.600 -1.672; C 2.903 -0.075 -1.655; C 2.141 0.314 -2.921; C 4.184 0.759 -1.480; N 2.106 0.060 -0.458; H 3.926 -1.751 -2.539; H 3.807 -1.900 -0.763; H 2.369 -2.222 -1.793; H 2.803 0.158 -3.785; H 1.858 1.376 -2.902; H 1.244 -0.299 -3.079; H 4.741 0.464 -0.577; H 3.948 1.832 -1.424; H 4.838 0.596 -2.349; H 2.702 0.089 0.375"}}, {"species": "MoF5(NHtBu)⁻", "spin": "doublet", "⟨S²⟩_in_ωB97M-V": 0.76, "starts_relaxed": {"by the learned potential": 25, "by DFT": 2}, "in_ωB97X-D3(BJ)": {"parts": [{"part": "Mo", "count": 1, "Hirshfeld_charge_e": 0.84, "Hirshfeld_spin": 0.83}, {"part": "F", "count": 2, "distances_Å": {"Mo–F": 1.877}, "Hirshfeld_charge_e": -0.3, "Hirshfeld_spin": 0.0}, {"part": "F", "count": 1, "distances_Å": {"Mo–F": 1.914}, "Hirshfeld_charge_e": -0.33, "Hirshfeld_spin": 0.05}, {"part": "F", "count": 1, "distances_Å": {"Mo–F": 1.949}, "Hirshfeld_charge_e": -0.38, "Hirshfeld_spin": 0.06}, {"part": "F", "count": 1, "distances_Å": {"Mo–F": 1.92}, "Hirshfeld_charge_e": -0.3, "Hirshfeld_spin": 0.06}, {"part": "NHtBu", "count": 1, "distances_Å": {"Mo–N": 1.932}, "Hirshfeld_charge_e": -0.24, "Hirshfeld_spin": 0.0}], "angles_degrees": {"F–Mo–F": [86, 89, 91, 92, 171, 177], "F–Mo–N": [85, 92, 94, 95, 176]}, "zero_point_energy_eV": 4.068, "atoms_Å": "Mo 0.000 0.000 0.000; F -1.536 -0.862 -0.648; F -0.793 0.234 1.726; F 0.613 -1.785 0.486; F 1.661 0.599 0.634; F 0.778 -0.150 -1.748; C -1.425 3.942 -1.197; C -0.661 2.655 -1.543; C 0.792 3.001 -1.905; C -1.350 1.950 -2.722; N -0.673 1.773 -0.371; H -0.951 4.458 -0.346; H -1.437 4.635 -2.054; H -2.470 3.712 -0.928; H 1.286 3.500 -1.056; H 1.351 2.083 -2.132; H 0.828 3.672 -2.781; H -2.385 1.685 -2.453; H -0.817 1.023 -2.970; H -1.369 2.604 -3.611; H -1.161 2.181 0.419"}}], "notes_on_the_results": {"doubts": ["ωB97M-V lies 0.32 eV outside the other functionals' range for e⁻ + MoF5(NHtBu) → MoF5⁻ + NHtBu⁺ (rearranged) + e⁻, so the main value is unsure. In smaller compounds of transition metals where it did so, CCSD(T) usually lay towards the others."]}, "run_times": ["ωB97X-D3(BJ) relaxations of a neutral species, with its vibrations, and its single points in four functionals and with spin–orbit coupling, and its ions at that structure, its Hartree–Fock orbitals and its dipole in small fields, in PySCF, 2 runs (20 to 21 atoms): 1,213 to 1,990 s each on 16 vCPUs (AMD EPYC, Intel Xeon).", "search over the ions' shapes, conformers and spins, with the learned potential OrbMol-v2, 4 runs (6 to 21 atoms): 24 to 146 s each on 4 vCPUs (AMD EPYC, Intel Xeon).", "ωB97X-D3(BJ) relaxations of a cation, with its vibrations, and its single points in four functionals and with spin–orbit coupling, in PySCF, 2 runs (20 to 21 atoms): 908 to 2,496 s each on 16 vCPUs (AMD EPYC).", "ωB97X-D3(BJ) relaxations of an anion, with its vibrations, and its single points in four functionals and with spin–orbit coupling, in PySCF, 2 runs (20 to 21 atoms): 1,490 to 1,747 s each on 16 vCPUs (AMD EPYC).", "search over shapes, conformers and spins, with the learned potential OrbMol-v2 (20 atoms): 97 s on 4 vCPUs (AMD EPYC).", "ωB97X-D3(BJ) relaxations of a neutral species, with its vibrations, and its single points in four functionals and with spin–orbit coupling, and its ions at that structure, its Hartree–Fock orbitals and its dipole in small fields, in PySCF, 3 runs (1 to 15 atoms): 14 to 925 s each on 4 vCPUs (AMD EPYC).", "ωB97X-D3(BJ) relaxations of a cation, with its vibrations, and its single points in four functionals and with spin–orbit coupling, in PySCF, 3 runs (1 to 15 atoms): 10 to 662 s each on 4 vCPUs (AMD EPYC).", "ωB97X-D3(BJ) relaxations of an anion, with its vibrations, and its single points in four functionals and with spin–orbit coupling, in PySCF, 3 runs (1 to 15 atoms): 13 to 2,392 s each on 4 vCPUs (AMD EPYC)."]}